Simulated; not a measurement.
{"formula": "Fr3Os2O8", "space_group": "R-3m", "property": "Mössbauer parameters", "of": {"nucleus": "189Os"}, "method": {"name": "r²SCAN", "program": "dft", "known_error": "These runs use the DFT code's usual PAW data, as the ground state did."}, "notes": ["The parameters are for atoms at rest. Velocities are for the γ ray of 36.2 keV. The coupling is eQVzz, for the ground level's tabulated quadrupole moment Q of +860 mb (Stone, IAEA, INDC(NDS)-0833, 2021).", "The hyperfine field rests on the calculated magnetic order, leaves out its orbital and dipolar parts, which can be as large, and isn't given as a value. It has hardly been tested at this nucleus, and may be several times off.", "The isomer shift is against a source of ¹⁸⁹Ir, from the density at the nucleus by a straight line that is fitted to the measured shifts of 5 sites. So few sites, none of them in an alloy, make the known error itself unsure, and three of them are complex ions, which we calculated in salts of our own choice. We haven't compared this nucleus's calculated couplings with measured ones.", "Spin–orbit coupling is left out, which can move the gradients at and beside Os. In our tests it moved some heavy elements' by next to nothing, and Bi's in Bi₂Se₃ by over half.", "The gradients are those of the magnetic state, whose order, uneven filling of the orbitals or slight distortion can give a site a gradient or an asymmetry that the structure's symmetry forbids.", "The gradient at Os depends on how its open d shell is filled, which spin–orbit coupling, left out here, can change. In our tests on four salts of Fe with nearly degenerate d orbitals, the splittings were mostly 1.6 to 3 times too large.", "The remaining notes are on the crystal's structure and ground state.", "Nearly all the compounds of Fr from which the hull is built are copies of like elements' compounds, so a missing competing phase is likelier than usual.", "Without a U, r²SCAN can turn an insulating oxide or halide with moments into a metal.", "The magnetic orders were compared without spin–orbit coupling, which is strong on Os, and can change which is lowest.", "r²SCAN can give a metal moments that are too large, or that the real one lacks, and can choose the wrong order."], "caution": "The crystal's structure or ground state is in some doubt; see the notes after the results.", "values": {"sites": {"Os": {"isomer_shift_mm_per_s": -2.05, "quadrupole_coupling_mm_per_s": 7.47, "Vzz_1e21_V_per_m2": 10.5, "asymmetry": 0.07, "Vzz_axis": "at 53° to its shortest bond (to O)", "contact_hyperfine_field_T": null}}}, "structure": {"cell": {"a": 6.545, "c": 23.819}, "sites": [["Fr", "3a", 0, 0, 0], ["Fr", "6c", 0, 0, 0.2025], ["Os", "6c", 0, 0, 0.4074], ["O", "6c", 0, 0, 0.3335], ["O", "18h", 0.1467, 0.8533, 0.5672]], "relaxed_in": "r²SCAN", "starting_structure": "a guess, made by putting other elements into another crystal's structure, with its cell estimated from like compounds, by learned potentials and a fit to DFT's volumes"}, "ground_state": {"method": "r²SCAN", "program": "dft", "energy_above_hull_meV_per_atom": 0, "magnetic_order": "ferromagnetic", "kind_of_order_is_decided_in_this_method": false}, "notes_on_the_results": {"notes": ["At Os the calculation gives a contact hyperfine field of −51.6 T, counted as positive along the crystal's net spin moment.", "By Löwdin's projections in the DFT code, Os's d orbitals hold 5.64 electrons, and dxy + dx²−y² − (dxz + dyz)/2 − dz² is +0.18, with z along the axis of Vzz. These counts move charge from anions to cations, so they compare only between sites with like neighbours, and to about 0.03 electron. A positive imbalance makes Vzz more positive, but uneven p orbitals, which aren't counted, often outweigh it.", "The remaining notes are on the crystal's structure and ground state.", "The magnetic order is undecided, since the lowest states are too close to rank with confidence.", "A distortion to a lower symmetry strains the crystal by up to 0.2% and shifts atoms by up to 0.09 Å, which is averaged out in the structure that is given."]}, "run_times": {"this_property": ["r²SCAN single point with electric field gradients (13 atoms, 700 k-points, spin-polarised): 56 s on 16 vCPUs (Intel Xeon).", "r²SCAN single point with electric field gradients on a coarser k-mesh as a check (13 atoms, 320 k-points, spin-polarised): 31 s on 16 vCPUs (Intel Xeon).", "r²SCAN single point (13 atoms, 320 k-points, spin-polarised): 2.5 min on 16 vCPUs (Intel Xeon).", "Together these used 63 vCPU-minutes."]}}